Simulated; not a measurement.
{"formula": "LaInIrO6", "space_group": "P-31c", "property": "magnetic ordering temperature, exchange couplings and magnons", "method": {"name": "r²SCAN linear response, with a classical Monte Carlo", "program": "The DFT code and UppASD 6.0.2", "known_error": "On insulators it came within a fifth of the measured ordering temperature for 10 of 16 in our first test, but within a quarter for only 3 of 11 in a second, where it gave 0.5 to 5 times the measured one."}, "notes": ["These values belong to the calculated collinear order, which may well not be the real one, and another order would have others.", "The spins are turned slightly, with all the electrons free to relax, and the energy is mapped on E = −Σ J e·e over pairs of unit vectors, so a positive J favours parallel spins.", "The response is on a k-mesh of 54 points, with 372 empty bands and a smearing of 0.05 eV.", "The model leaves out anisotropy, which can hold a collinear order against a small gain.", "The Curie–Weiss temperature is much rougher than an ordering temperature, and can have the wrong sign where couplings compete.", "A coupling's neighbours are the number of such pairs that an atom of its first site has, on average.", "With the same couplings, quantum spins S would have mean-field and Curie–Weiss temperatures (S + 1)/S times as large as these classical ones.", "The values leave out spin–orbit coupling.", "The remaining notes are on the crystal's structure and ground state.", "The magnetic orders were compared without spin–orbit coupling, which is strong on Ir, and can change which is lowest.", "r²SCAN can choose the wrong magnetic order, or give one to a crystal that really has none."], "caution": "Some of these results are doubtful; see the notes after them.", "values": {"neel_temperature_K": null, "mean_field_temperature_K": null, "curie_weiss_temperature_K": -239, "model_keeps_the_order": false, "magnon_bandwidth_meV": null, "mean_spins_with_what_they_induce_μB": {"Ir": 2.83}, "chief_couplings": [{"pair": "Ir–Ir", "distance_Å": 5.41, "neighbours": 6, "spins": "67% opposed", "J_meV": -8.8}, {"pair": "Ir–Ir", "distance_Å": 5.96, "neighbours": 6, "spins": "33% opposed", "J_meV": {"from": -1.3, "to": -0.8}}, {"pair": "Ir–Ir", "distance_Å": 8.04, "neighbours": 6, "spins": "opposed", "J_meV": -0.6}]}, "structure": {"cell": {"a": 5.408, "c": 10.142}, "sites": [["La", "2b", 0, 0, 0], ["In", "2c", "1/3", "2/3", 0.25], ["Ir", "2d", "2/3", "1/3", 0.25], ["O", "12i", 0.0323, 0.3807, 0.6421]], "relaxed_in": "r²SCAN", "starting_structure": "a calculated one from the Alexandria database"}, "ground_state": {"method": "r²SCAN", "program": "dft", "energy_above_hull_meV_per_atom": 42, "magnetic_order": "antiferromagnetic", "kind_of_order_is_decided_in_this_method": false}, "notes_on_the_results": {"notes": ["In this calculation it is an insulator. The moment on O (0.17 μB) counts as induced, and not as a spin.", "All of one atom's couplings add up to: Ir +16.3 meV. In such a sum each counts as positive where it favours this order. The model fades them out between 7 and 14 Å, and each sum is of the faded ones, though the chief couplings are given whole. Pairs that the crystal's symmetry relates have different couplings in this order, which no Heisenberg model on a rigid lattice would give. The couplings are therefore averaged, and then add up to: Ir +19.6 meV. In the model, parallel spins lie 41 meV per spin above this order, with the structure held.", "Cooled in UppASD, the model ends in a spiral or canted state, 3.1 meV per spin below this order. That gain is 24.0% of the cooled state's energy. In that state the Ir–Ir pairs at 5.41 Å that are parallel in this order have a mean cosine of −0.50, and the Ir–Ir pairs at 5.41 Å that are opposed in this order have a mean cosine of −0.50. That is for the averaged couplings. With those that were calculated, a small turn lowers this order's energy markedly, so a canted state or another order may lie lower.", "In a classical Monte Carlo (UppASD) the cooled state orders at 30 K, against 100 K in mean field. Since that state isn't the collinear order that was calculated, neither of its temperatures is given as a value. Couplings from small turns may not hold so far from the calculated order, so they suggest only that turning some spins would lower it. In one direction its order has next to no stiffness, since its layers or chains are hardly coupled or since couplings cancel, and a lone layer or chain of such spins never quite orders. So the Monte Carlo's figure is only an estimate: the temperature at which the order spreads across the finite sample that was simulated, or across one of its layers. Whether and where the real crystal orders would depend on its anisotropy and on quantum fluctuations, which are left out.", "The remaining notes are on the crystal's structure and ground state.", "The magnetic order is undecided, since the states that were compared may fill their orbitals differently.", "Without a U, the gap in r²SCAN of a compound with moments on an open d shell can be several times too narrow."]}, "run_times": {"this_property": ["r²SCAN single point (36 atoms, 45 k-points, spin-polarised, light settings): 14 s on 16 vCPUs (AMD EPYC).", "r²SCAN single point with exchange couplings (36 atoms, 54 k-points, spin-polarised): 15 min on 16 vCPUs (AMD EPYC).", "UppASD, classical Heisenberg Monte Carlo temperature scan with the model's ground state (4 spins and 172 couplings per cell, supercells of some thousands of spins): 50 s on 16 vCPUs (AMD EPYC).", "Together these used 4.3 vCPU-hours."]}}